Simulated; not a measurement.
{"formula": "Y3FeCo6Ni2", "space_group": "R-3m", "property": "relaxed structure and formation energy", "method": {"name": "r²SCAN", "program": "dft", "known_error": "On magnetic metals in our tests, it missed measured formation enthalpies by 0.08 eV per atom and volumes by 2% on average. Its competing phases and elements may have used any of our builds. Put on one zero, their energies agreed within 0.13 meV per atom in nine of ten, but about one magnetic run in fifty ended in another state."}, "notes": ["A learned potential took the relaxation's first steps, and DFT finished it. No distortion of lower symmetry was looked for, except any that an order of spins or orbitals brings, so the crystal may be unstable against one.", "The hull is built from a list of measured and predicted phases of these elements, in the same method. Most of those were relaxed by a learned potential and then loosely by DFT, which in a few left the potential's cell as it was.", "In our tests the cohesive energies of 22 transition metals missed by 0.4 eV per atom on average, and a compound carries its elements' errors in proportion.", "The states at the Fermi level are averaged over about 0.1 eV.", "A label such as Y1 counts that element's sites, in the structure's order.", "Our list of phases has no other structure of this formula, so none was compared.", "r²SCAN puts the magnetic metals Cr, Fe and Co too low in energy beside many of their compounds, so one that has been made can seem unstable, most of all where that element is among its competing phases. In our tests, the formation energies of CoSb, Co₂P, Zr₂Co, HfCo₂, FeGe, FeSi and Cr₃Si lay about 0.1 to 0.2 eV per atom above measured ones, but those of Pt's alloys with Cr or Fe (CrPt₃, FePt, FePt₃ and Fe₃Pt) lay about as far below.", "r²SCAN can give a metal moments that are too large, or that the real one lacks, and can choose the wrong order."], "structure": {"cell": {"a": 4.984, "c": 24.441}, "sites": [["Y", "3a", 0, 0, 0], ["Y", "6c", 0, 0, 0.1391], ["Fe", "3b", 0, 0, 0.5], ["Co", "18h", 0.1673, 0.8327, 0.2519], ["Ni", "6c", 0, 0, 0.3325]], "relaxed_in": "r²SCAN", "before_relaxation": {"source": "a calculated one from the Open Quantum Materials Database", "space_group": "R-3m", "cell": {"a": 4.991, "c": 24.111}, "sites": [["Y", "3a", 0, 0, 0], ["Y", "6c", 0, 0, 0.1392], ["Fe", "3b", 0, 0, 0.5], ["Co", "18h", 0.166, 0.834, 0.2513], ["Ni", "6c", 0, 0, 0.3335]]}}, "values": {"formation_energy_eV_per_atom": -0.126, "energy_above_hull_meV_per_atom": 88, "cohesive_energy_eV_per_atom": 4.68, "band_gap_eV": 0.0, "states_at_fermi_level_per_eV_per_atom": 0.79, "unenhanced_sommerfeld_coefficient_mJ_per_K2_per_mol_of_atoms": 1.86, "density_g_per_cm3": 7.52, "volume_Å3_per_atom": 14.61, "magnetic_order": "ferromagnetic", "kind_of_order_is_decided_in_this_method": true, "net_moment_μB_per_formula_unit": 11.05, "dimensions_of_bonding": 3, "is_polar": false, "nearest_neighbours_Å": {"Co–Ni": 2.44, "Fe–Co": 2.53, "Y–Co": 2.86, "Y–Ni": 2.88}, "neighbours": {"Y1": "6 Ni at 2.88 Å, 12 Co at 3.19 Å and 2 Y at 3.40 Å", "Y2": "9 Co (6 at 2.86 and 3 at 3.11 Å), 3 Fe at 2.96 Å and 4 Y (3 at 3.18 and 1 at 3.40 Å)", "Fe": "6 Co at 2.53 Å and 6 Y at 2.96 Å [icosahedron]", "Co": "2 Ni at 2.44 and 2.47 Å, 4 Co (2 at 2.48 and 2 at 2.50 Å), 1 Fe at 2.53 Å and 5 Y (2 at 2.86, 1 at 3.11 and 2 at 3.19 Å) [icosahedron]", "Ni": "6 Co (3 at 2.44 and 3 at 2.47 Å), 3 Y at 2.88 Å and 3 Ni at 2.88 Å"}, "lowest_mixture_of_other_formulas": [{"formula": "Y3Co8", "space_group": "Im-3m", "share_of_atoms": 0.573, "formation_energy_eV_per_atom": -0.14, "structure_is_by_analogy": true}, {"formula": "Y15Ni32", "space_group": "F-43m", "share_of_atoms": 0.202, "formation_energy_eV_per_atom": -0.371, "structure_is_from": "the Materials Project"}, {"formula": "FeCo", "space_group": "Pm-3m", "share_of_atoms": 0.167, "formation_energy_eV_per_atom": -0.219, "structure_is_from": "the Materials Project"}, {"formula": "YNi", "space_group": "Pnma", "share_of_atoms": 0.059, "formation_energy_eV_per_atom": -0.374, "structure_is_from": "the Materials Project"}], "energy_above_that_mixture_meV_per_atom": 88}, "notes_on_the_results": {"notes": ["The formation energy is relative to hcp Y (ferromagnetic in r²SCAN, unlike the real metal; the moments lower that metal by about 40 meV per Y atom), ferromagnetic bcc Fe, ferromagnetic fcc Co (lower in r²SCAN than its usual form) and ferromagnetic fcc Ni."]}, "run_times": {"relaxation_and_ground_state": ["The learned potential PET-OMat, first guess at the structure, which DFT may not use (12 atoms): 10 s on 4 vCPUs (AMD EPYC).", "r²SCAN single point (12 atoms, 64 k-points, spin-polarised): 44 s on 4 vCPUs (Intel Xeon).", "r²SCAN relaxation, 3 runs (spin-polarised): from 10 s (12 atoms, 256 k-points, 5 steps) to 98 s (24 atoms, 120 k-points, 9 steps) on 16 vCPUs (AMD EPYC), summing to 2.5 min.", "r²SCAN single point, 5 runs (12 atoms, light settings): from 7 s (196 k-points) to 16 s (196 k-points, spin-polarised) on 4 vCPUs (AMD EPYC), summing to 67 s.", "r²SCAN single point, 12 runs (spin-polarised): from 11 s (12 atoms, 500 k-points) to 94 s (48 atoms, 64 k-points, light settings) on 16 vCPUs, summing to 7.0 min.", "r²SCAN single point with band energies (12 atoms, 512 k-points, bands at 150 k-points, spin-polarised): 18 s on 16 vCPUs (AMD EPYC).", "Together these used 2.7 vCPU-hours."]}}